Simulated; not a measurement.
{"formula": "Sc2ZrP2", "space_group": "P4/mbm", "property": "plasma frequency and Fermi velocity", "method": {"name": "r²SCAN", "program": "The DFT code and BoltzTraP2 26.3.1", "known_error": "In our tests on 28 metals, its plasma frequencies missed the measured ones by 13% in the median and were mostly too high, most of all in the magnets Fe and FeSn, at 1.7 and 2.6 times the measured."}, "notes": ["BoltzTraP2 interpolated the bands from 504 irreducible k-points. The sums over the Fermi surface are at 300 K, without spin–orbit coupling. The plasma frequency is Drude's, unscreened. All electrons are taken to have one mean free path λ, which isn't calculated. Correlations that make electrons heavier are left out.", "These are the figures of the magnetic order that is given, and can change much with that order."], "caution": "The crystal's structure or ground state is in some doubt; see the notes after the results.", "values": {"plasma_frequency_eV": 2.55, "rms_fermi_velocity_1e5_m_per_s": 2.68, "resistivity_times_mean_free_path_1e-16_ohm_m2": 22.4, "lowest_plasma_frequency_eV": 2.25, "highest_plasma_frequency_eV": 3.06, "resistivity_times_mean_free_path_along_best_axis_1e-16_ohm_m2": 15.8, "resistivity_times_mean_free_path_along_worst_axis_1e-16_ohm_m2": 28.3}, "structure": {"cell": {"a": 7.064, "c": 3.642}, "sites": [["Sc", "4g", 0.1553, 0.6553, 0], ["Zr", "2b", 0, 0, 0.5], ["P", "4h", 0.3505, 0.8505, 0.5]], "relaxed_in": "r²SCAN", "starting_structure": "a calculated one from the Alexandria database"}, "ground_state": {"method": "r²SCAN", "program": "dft", "energy_above_hull_meV_per_atom": 81, "magnetic_order": "antiferromagnetic", "kind_of_order_is_decided_in_this_method": false}, "notes_on_the_results": {"notes": ["The plasma frequency is 2.25 eV in the ab plane and 3.06 along c, with a root mean square of 2.55. On their own k-mesh, these sums have 0.63 states per eV and atom at the Fermi level.", "The resistivity times λ is 28.3 × 10⁻¹⁶ Ω m² in the ab plane and 15.8 along c, with a harmonic mean of 22.4.", "The remaining notes are on the crystal's structure and ground state.", "The magnetic order is undecided, since the lowest states are too close to rank with confidence. Only some starts reach its moments, and DFT often gives such a metal moments that the real one lacks, so this one's may not be real."]}, "run_times": {"this_property": ["r²SCAN single point with band energies, 5 runs (10 atoms, 450 k-points, spin-polarised): from 14 s (bands at 205 k-points) to 28 s (bands at 320 k-points) on 16 vCPUs (AMD EPYC), summing to 1.8 min.", "BoltzTraP2, band interpolation and Boltzmann transport, 3 runs (10 atoms, 10 bands): from 4 s (81 irreducible k-points) to 6 s (504 irreducible k-points) on 4 vCPUs (AMD EPYC), summing to 15 s.", "Together these used 30 vCPU-minutes."]}}